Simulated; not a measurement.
{"formula": "Ra6Te5S", "space_group": "C2/m", "property": "relaxed structure and formation energy", "method": {"name": "r²SCAN+rVV10", "program": "dft", "known_error": "On compounds with a large volume per atom in our tests, it missed measured formation enthalpies by 0.06 eV per atom and volumes by 1.7% on average."}, "notes": ["A learned potential took the relaxation's first steps, and DFT finished it. No distortion of lower symmetry was looked for, except any that an order of spins or orbitals brings, so the crystal may be unstable against one.", "The values with spin–orbit coupling rest on a further run, with no atom moved. All the others leave it out.", "The hull is built from a list of measured and predicted phases of these elements, in the same method. Most of those were relaxed by a learned potential and then loosely by DFT, which in a few left the potential's cell as it was.", "A label such as Ra1 counts that element's sites, in the structure's order.", "The formation energy is relative to bcc Ra, trigonal Te and orthorhombic S₈.", "Our list of phases has no other structure of this formula, so none was compared.", "Nearly all the compounds of Ra from which the hull is built are copies of like elements' compounds, so a missing competing phase is likelier than usual.", "Radium has no stable isotope, so this crystal is radioactive.", "The gap in r²SCAN+rVV10 is typically 20 to 30% too narrow, by our tests.", "With spin–orbit coupling a gap in r²SCAN+rVV10 is usually too narrow, so it needn't be nearer the real one than the gap without."], "values": {"formation_energy_eV_per_atom": -2.022, "energy_above_hull_meV_per_atom": 21, "cohesive_energy_eV_per_atom": 4.16, "band_gap_eV": 2.16, "gap_is_direct": false, "least_direct_gap_eV": 2.35, "density_g_per_cm3": 6.24, "volume_Å3_per_atom": 44.95, "magnetic_order": "none", "formation_energy_with_spin_orbit_eV_per_atom": -2.018, "band_gap_with_spin_orbit_eV": 1.9, "least_direct_gap_with_spin_orbit_eV": 2.06, "dimensions_of_bonding": 3, "is_polar": false, "nearest_neighbours_Å": {"Ra–S": 3.41, "Ra–Te": 3.54}, "neighbours": {"Ra1": "1 S at 3.41 Å and 5 Te (2 at 3.57, 2 at 3.58 and 1 at 3.71 Å) [RaSTe₅ octahedron]", "Ra2": "1 S at 3.41 Å and 5 Te at 3.54 to 3.66 Å [RaSTe₅ octahedron]", "Te1": "6 Ra (4 at 3.54 and 2 at 3.71 Å)", "Te2": "6 Ra (2 at 3.55, 2 at 3.58 and 2 at 3.66 Å)", "Te3": "6 Ra (4 at 3.57 and 2 at 3.58 Å)", "S": "6 Ra at 3.41 Å"}, "lowest_mixture_of_other_formulas": [{"formula": "RaTe", "space_group": "Fm-3m", "share_of_atoms": 0.833, "formation_energy_eV_per_atom": -1.994, "structure_is_by_analogy": true}, {"formula": "RaS", "space_group": "Fm-3m", "share_of_atoms": 0.167, "formation_energy_eV_per_atom": -2.289, "structure_is_by_analogy": true}], "energy_above_that_mixture_meV_per_atom": 21}, "structure": {"cell": {"a": 8.716, "b": 15.087, "c": 8.705, "beta": 109.53}, "sites": [["Ra", "4i", 0.2629, 0, 0.742], ["Ra", "8j", 0.2399, 0.3407, 0.7419], ["Te", "2a", 0, 0, 0], ["Te", "4g", 0, 0.3293, 0], ["Te", "4h", 0, 0.1661, 0.5], ["S", "2d", 0, 0.5, 0.5]], "relaxed_in": "r²SCAN+rVV10", "before_relaxation": {"source": "a guess, made by putting other elements into another crystal's structure, with its cell estimated from like compounds, by learned potentials and a fit to DFT's volumes", "space_group": "C2/m", "cell": {"a": 8.727, "b": 15.108, "c": 8.715, "beta": 109.59}, "sites": [["Ra", "4i", 0.2676, 0, 0.7359], ["Ra", "8j", 0.2387, 0.3422, 0.7414], ["Te", "2a", 0, 0, 0], ["Te", "4g", 0, 0.3286, 0], ["Te", "4h", 0, 0.1654, 0.5], ["S", "2d", 0, 0.5, 0.5]]}}, "notes_on_the_results": {"notes": ["Through its 5 Te and 1 S, each Ra shares edges with 12 Ra, and corners with 6 Ra (Ra–S/Te–Ra 174 to 180°).", "The relaxed crystal is itself among the listed phases, one built by analogy with a form of Ba₆Te₅S.", "No moments survive from a start with parallel spins.", "The band gap is indirect, from Γ to the zone-boundary point k = (0.5, 0.5, −0.5). The least direct gap lies at the zone-boundary point k = (0, 1, 0). Here k is in the reciprocal axes of the conventional cell."]}, "run_times": {"relaxation_and_ground_state": ["The learned potential PET-MAD, first guess at the structure, which DFT may not use (12 atoms): 12 s on 4 vCPUs (AMD EPYC).", "r²SCAN+rVV10 single point (12 atoms, 3×3×3 k-mesh, spin-polarised): 55 s on 16 vCPUs (Intel Xeon).", "r²SCAN+rVV10 single point (12 atoms, 18 k-points): 55 s on 4 vCPUs (Intel Xeon).", "r²SCAN+rVV10 relaxation, 2 runs (12 atoms): 42 s (80 k-points, 2 steps) and 1.8 min (3×3×3 k-mesh, 7 steps) on 16 vCPUs (Intel Xeon).", "r²SCAN+rVV10 single point with band energies, 3 runs (12 atoms, 3×3×3 k-mesh): from 29 s (bands at 34 k-points) to 36 s (bands at 75 k-points) on 16 vCPUs (Intel Xeon), summing to 99 s.", "r²SCAN+rVV10+SOC single point with band energies, 2 runs (12 atoms, 18 k-points): 66 s (bands at 11 k-points) and 35 min (with a search for the band edges over many further k-points) on 16 vCPUs.", "Together these used 11 vCPU-hours."]}}